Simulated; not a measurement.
{"formula": "Fe5B2", "space_group": "Cmmm", "property": "surface energy and work function", "of": {"face": "(1 1 1)", "termination": "B, with Fe at 0.08 Å beneath it as cut"}, "method": {"name": "r²SCAN on a slab", "program": "dft", "known_error": "In our r²SCAN tests on four faces of Fe and Ni, work functions were 0.25 to 1.0 eV too low, and Fe's mean surface energy matched measurement; other magnets' are untested."}, "notes": ["The slab was started in the crystal's magnetic order, and no other was tried at the face.", "The surface stress is rough: in our test on one face of a metal, it went from 0.8 to 1.9 N/m with the mesh and the thickness.", "The moments are sizes, for each element's outermost atoms, however deep those lie. Each is within a sphere whose radius is about 0.4 of its atom's shortest bond, so a change in that bond at the face changes the value by that alone.", "The cut breaks 56.4 Fe–Fe (2.48 to 2.90 Å), 17.8 Fe–B (2.14 to 2.19 Å) and 3.0 B–B (1.76 Å) bonds per nm², for the two new faces together.", "The slab is bare and stoichiometric. A learned potential (PET-OMat) chose its cut and starting positions, from which r²SCAN relaxed it. A reconstruction may have been missed, and no other thickness was tried.", "The remaining notes are on the crystal's structure and ground state.", "r²SCAN puts the magnetic metals Cr, Fe and Co too low in energy beside many of their compounds, so one that has been made can seem unstable, most of all where that element is among its competing phases.", "r²SCAN can give a metal moments that are too large, or that the real one lacks, and can choose the wrong order."], "structure": {"cell": {"a": 2.9, "b": 16.402, "c": 2.862}, "sites": [["Fe", "2a", 0, 0, 0], ["Fe", "4i", 0, 0.1797, 0], ["Fe", "4j", 0, 0.4138, 0.5], ["B", "4j", 0, 0.2805, 0.5]], "relaxed_in": "r²SCAN", "starting_structure": "a calculated one from the Alexandria database", "slab": {"atoms": 42, "thickness_A": 12.1, "surface_cell": {"a": 4.07, "b": 8.33, "gamma": 97.1}}}, "values": {"surface_energy_J_per_m2": 2.54, "work_function_eV": 4.96, "tensile_surface_stress_averaged_over_directions_N_per_m": 2.8, "outer_atoms_move_out_from_slab_middle_A": {"B": -0.02}, "moment_within_spheres_of_topmost_atoms_μB": {"Fe": 2.43}, "their_moment_within_spheres_in_the_crystal_μB": {"Fe": 2.1}}, "ground_state": {"method": "r²SCAN", "program": "dft", "energy_above_hull_meV_per_atom": 21, "magnetic_order": "ferromagnetic"}, "run_times": {"this_property": ["The learned potential PET-OMat, first guess at the structure, which DFT may not use (7 atoms): 8 s on 4 vCPUs (Intel Xeon).", "The learned potential PET-OMat, screening and relaxations of candidate slabs, 3 runs (at most 96 atoms): from 28 s (1 face) to 2.9 min (14 faces) on 16 vCPUs (AMD EPYC), summing to 4.1 min.", "r²SCAN relaxation in a fixed cell (42 atoms, 45 k-points, spin-polarised, cell with vacuum, 5 steps): 78 s on 16 vCPUs (AMD EPYC).", "r²SCAN relaxation in a fixed cell (14 atoms, 169 k-points, spin-polarised, cell with vacuum, 5 steps): 56 s on 4 vCPUs (Intel Xeon 6975P-C).", "r²SCAN single point (42 atoms, 98 k-points, spin-polarised, cell with vacuum): 3.2 min on 16 vCPUs (AMD EPYC).", "r²SCAN single point, 3 runs (spin-polarised): from 53 s (7 atoms, 2,888 k-points) to 2.6 min (7 atoms, 3,234 k-points) on 4 vCPUs, summing to 5.2 min.", "r²SCAN relaxation in a fixed cell, 2 runs (spin-polarised, cell with vacuum): 68 s (28 atoms, 65 k-points, 5 steps) and 3.5 min (56 atoms, 39 k-points, 6 steps) on 16 vCPUs.", "r²SCAN single point, 4 runs (spin-polarised): from 31 s (7 atoms, 3,059 k-points) to 3.1 min (56 atoms, 76 k-points, cell with vacuum) on 16 vCPUs (Intel Xeon), summing to 7.5 min.", "Together these used 5.9 vCPU-hours.", "These runs were for 4 cuts of its faces together."]}}